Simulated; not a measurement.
{"fragment": "SiF3N(CH3)2", "formula": "SiC2H6NF3", "face": "CoSi₂(111)", "about": "Part of a network of reactions for the thermal atomic layer deposition of CoSi2 on itself. The slab was cut from the crystal at rev-vdW-DF2's lattice (a = 5.349 Å), and is 10.7 Å thick, with its lowest 50% of atoms held and Si outermost. In rev-vdW-DF2 it had the lowest surface energy of 18 endings of 9 low-index faces that aren't polar, each in its smallest cell, at chemical potentials midway between those of the film's equilibria with its two neighbouring solids. In rev-vdW-DF2's tests of this slab with Cl, CO and an adatom, a finer k-mesh than the energies' moved an energy of adsorption by up to 0.02 eV (1.6%), a wider cell (where the site was the same) by 0.01 eV (1.2%), and more held layers by 0.09 eV (7.5%), where the percentages are of those energies' mean size.", "method": "Plane-wave PAW DFT. rev-vdW-DF2 made the structures and vibrations, from starts that learned potentials proposed, and r²SCAN+rVV10, optB88-vdW and RPBE are single points on those structures. optB88-vdW is close kin to rev-vdW-DF2, so their agreement shows little, and RPBE has no dispersion, so it binds large fragments too weakly. A star marks what is adsorbed. Each fragment is alone in its cell on a clean face, where a film that grows is crowded and rough. Energies are electronic, with no zero-point energy unless they say so. The slab is Co36Si72, with its lowest 54 atoms held, in a cell of 1.12 nm² by 30 Å, with a dipole correction. Its k-mesh is 2×2 shifted for structures and 3×3 shifted for energies, which are extrapolated from a Gaussian smearing of 0.2 eV. Each energy had a search for lower electronic states. rev-vdW-DF2's also tested for a magnet, and the other methods have spin only where it found one. Free molecules and solids were relaxed in rev-vdW-DF2 too, in cells and meshes of their own, and each method has one cutoff for them and the slab. Atoms count as bonded within 1.22 times the sum of their covalent radii plus 0.1 Å, and hollows of different stacking aren't told apart. Wavenumbers are with the slab held still, so by the reduced mass the stretch of a bond to one of its atoms is too low, by up to about half where that atom is much the lighter.", "search": "The learned potential PET-MAD relaxed 112 starts, which were made by bringing the free molecule down onto the face, so a form that lies behind a barrier isn't among them. It then tried 96 changes to the lowest. Another learned potential relaxed 144 more starts. DFT relaxed 5 of the proposed structures.", "known_errors": ["Against 9 binding energies of H, O and small molecules on Ru, Rh and Ir, derived from measurements, the mean absolute error was 0.33 eV (29% of the mean size) in rev-vdW-DF2, 0.49 (43%) in r²SCAN+rVV10, 0.33 (29%) in optB88-vdW and 0.29 (25%) in RPBE. In rev-vdW-DF2, all of them were too strong. RPBE's error is mostly that of NH₃ and two alkanes, which it binds too weakly or not at all. In rev-vdW-DF2, 7 differences between them of over 0.2 eV (0.61 on average) were 25% off, and 100% had the right sign. So rev-vdW-DF2 missed our pass mark (0.2 eV and 25%, with differences under 50% off and 85% right in sign). Trends between faces are barely tested. No measured case had a halogen, a precursor or a large ligand, or was on Mo or a compound.", "A random 75 early fragments were searched again, about three times as hard and from another seed. In rev-vdW-DF2 that found a state over 0.1 eV lower (3% of a mean formation energy) in 6 of them, by at most 0.8 eV. The larger ones among them had had about 50 to 65 starts on PET-MAD, where later ones have 112."], "adsorption_energy_eV": {"reaction": "SiF3N(CH3)2(g) → SiF3N(CH3)2*", "rev-vdW-DF2": -0.53, "r²SCAN+rVV10": -0.62, "optB88-vdW": -0.62, "RPBE": 0.38, "range": "1.00 eV, 186% of their mean size (0.09 eV without RPBE)", "signs": "differ, but only by RPBE's"}, "formation_energy_eV": {"reaction": "2 CH4(g) + NH3(g) + SiH4(g) + 3 HF(g) → SiF3N(CH3)2* + 6 H2(g)", "rev-vdW-DF2": -3.1, "r²SCAN+rVV10": -3.27, "optB88-vdW": -3.41, "RPBE": -1.27, "range": "2.14 eV, 77% of their mean size (0.31 eV without RPBE)", "signs": "agree"}, "desorption": {"about": "Whole, by detailed balance with an ideal gas, assuming that every collision sticks with no barrier, on 15 sites a nm². It may react sooner. The adsorbate's atoms vibrate harmonically on a rigid slab, with imaginary modes and those under 50 cm⁻¹ raised to that, which understates the entropy of what is loosely bound.", "°C": [200, 300, 400], "rev-vdW-DF2_zero_point_change_on_adsorbing_eV": 0.02, "free_energy_of_adsorption_at_10_Pa_eV": {"rev-vdW-DF2": [0.77, 1.03, 1.28], "r²SCAN+rVV10": [0.68, 0.94, 1.19], "optB88-vdW": [0.68, 0.93, 1.19]}, "log10_rate_constant_per_s": {"rev-vdW-DF2": [12.1, 12.9, 13.4], "r²SCAN+rVV10": [11.1, 12.1, 12.7], "optB88-vdW": [11.1, 12.0, 12.7], "range": [1.0, 0.9, 0.7]}, "unbound_at_this_structure_or_too_weakly_bound_for_a_rate_in": ["RPBE"]}, "in_rev-vdW-DF2": {"bonded": "no bond to the slab", "bonds_to_the_slab_Å": "none, and the nearest contact is 2.53 Å", "own_bonds_Å": {"C1–N5": 1.48, "N5–C6": 1.48, "N5–Si10": 1.73, "Si10–F11": 1.58, "Si10–F12": 1.58, "Si10–F13": 1.59}, "bader_charge_e": 0.01, "bader_charges_e": {"C1": 0.28, "N5": -1.43, "C6": 0.28, "Si10": 3.25, "F11": -0.85, "F12": -0.85, "F13": -0.84}, "work_function_eV": {"clean": 5.15, "with_it": 4.57}, "largest_move_of_a_slab_atom_Å": 0.08, "wavenumbers_cm-1": "23 35 41 46 60 68 149 175 188 232 237 271 275 313 379 398 405 639 830 929 934 968 1024 1079 1110 1137 1238 1391 1414 1424 1436 1441 1456 2913 2917 2978 2985 3022 3026", "structure_Å": "C1 0.00 0.00 2.93; H2 0.90 0.13 2.31; H3 0.30 0.04 3.99; H4 -0.43 -0.98 2.71; N5 -0.97 1.07 2.61; C6 -0.41 2.41 2.92; H7 -1.10 3.20 2.58; H8 -0.23 2.52 4.01; H9 0.54 2.52 2.39; Si10 -2.53 0.82 3.31; F11 -3.48 2.05 3.03; F12 -3.17 -0.52 2.77; F13 -2.42 0.67 4.89"}, "run_times": ["a search for a fragment's poses with the learned potential PET-MAD (121 atoms): 2,734 s on 16 vCPUs (Intel Xeon).", "relaxations with a learned potential, and not DFT (121 atoms): 36 s on one shared H100.", "rev-vdW-DF2 relaxation of a slab, 6 runs (108 to 121 atoms): 32 to 465 s each on 16 vCPUs (AMD EPYC, Intel Xeon).", "rev-vdW-DF2 single point on a slab, with a search for lower electronic states, 3 runs (108 to 121 atoms): 27 to 484 s each on 16 vCPUs (AMD EPYC, Intel Xeon).", "r²SCAN+rVV10 single point on a slab, with a search for lower electronic states, 2 runs (108 to 121 atoms): 159 to 269 s each on 16 vCPUs (AMD EPYC).", "optB88-vdW single point on a slab, with a search for lower electronic states, 2 runs (108 to 121 atoms): 43 to 198 s each on 16 vCPUs (AMD EPYC, Intel Xeon).", "RPBE single point on a slab, with a search for lower electronic states, 2 runs (108 to 121 atoms): 38 to 53 s each on 16 vCPUs (AMD EPYC).", "rev-vdW-DF2 force constants of an adsorbate by finite differences in the DFT code, 3 runs (121 atoms): 396 to 1,868 s each on 16 vCPUs (AMD EPYC, Intel Xeon)."]}